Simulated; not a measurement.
{"formula": "Sr2Pt4ZnIn3", "space_group": "P-4m2", "property": "optical response and colour of a metal", "method": {"name": "r²SCAN", "program": "dft", "known_error": "In our tests on 21 metals, its reflectance near 633 nm missed the measured one by 4 percentage points in the median, but by 19 to 28 in copper, TiN and AuAl₂, and in an earlier test by 38 in VN."}, "notes": ["The spectrum is that of independent particles, without local fields or spin–orbit coupling. The free electrons' damping isn't calculated, but taken as 0.1 eV. The transitions between bands are smeared by 0.1 eV, and their lifetimes, which would smooth peaks and dips, are left out.", "A reflectance is a flat surface's at normal incidence, and the colour is that of its mirror reflection in daylight. They and ε are means over polarisations. The film is free-standing and has that mean ε, and the sunlight is AM1.5G. The sphere is far smaller than the wavelength, and a value for a range is a mean over photon energy.", "The lowest plasmon is taken as the first energy at which ε₁ rises through zero with an ε₂ under 2, or under 5 if that zero is sharp. The strongest peak of energy loss can lie far higher. Over 8 eV ε₁ often grazes zero, so the plasmon can be many eV wide, and another zero could have counted. Its energy hasn't been tested against measurement."], "structure": {"cell": {"a": 4.685, "c": 10.314}, "sites": [["Sr", "2g", 0, 0.5, 0.244], ["Pt", "1a", 0, 0, 0], ["Pt", "1b", 0.5, 0.5, 0], ["Pt", "2g", 0, 0.5, 0.6185], ["Zn", "1c", 0.5, 0.5, 0.5], ["In", "1d", 0, 0, 0.5], ["In", "2g", 0, 0.5, 0.8739]], "relaxed_in": "r²SCAN", "starting_structure": "a calculated one from the Alexandria database"}, "values": {"unscreened_plasma_energy_of_free_electrons_eV": 4.69, "least_unscreened_plasma_energy_over_polarisations_eV": 3.34, "polarisation_of_plasmon_and_onset": "across c", "lowest_plasmon_eV": 10.82, "interband_onset_eV": null, "reflectance_percent": {"450 nm": 48, "550 nm": 63, "633 nm": 67, "650 nm": 67}, "permittivity_at_633_nm": {"ε1": -11, "ε2": 14}, "interband_ε2": {"0.5 eV": 66, "0.75 eV": 49, "1 eV": 33, "1.25 eV": 23, "1.5 eV": 20, "2 eV": 13, "3 eV": 8.0, "5 eV": 4.5}, "plasmonic_quality_−ε1/ε2_at_633_nm": 0.77, "colour_CIELAB": {"L*": 83, "a*": 1, "b*": 13, "C*": 13}, "sunlight_absorbed_by_an_opaque_piece_percent": 34, "daylight_through_a_10_nm_film_percent": 37, "width_of_hyperbolic_range_eV": 0.0, "absorption_of_a_small_sphere_in_water_um2_per_um3": {"400 to 700 nm": 27, "700 to 1350 nm": 5.2}, "mean_interband_ε2_from_800_to_2500_nm": 36}, "ground_state": {"method": "r²SCAN", "program": "dft", "energy_above_hull_meV_per_atom": 62, "magnetic_order": "none"}, "notes_on_the_results": {"notes": ["The free electrons' plasma energy is 4.69 eV (5.2 across c and 3.3 along c). The plasmon is given for light polarised across c, where the crystal conducts best. That polarisation's ε₁ first rises through zero at 6.23 eV, but with an ε₂ of 3.0 that is too damped to count as a plasmon. With such a loss a zero counts only if its width is under a fifth of its energy, and this one's width is 2.71 eV. The lowest zero that is sharp, or has little loss, is the plasmon at 10.82 eV.", "For light polarised across c, the ε₂ of the transitions between bands is already over 1 at 0.3 eV, the lowest energy that is looked at, so no onset is given. A clear window, in which it stays under 1 just above the plasmon, is looked for only where the plasmon lies under 5 eV.", "At 633 nm, depending on the polarisation, it reflects 66% across c and 68% along c, a contrast of 2 points.", "The absorption of a small sphere of it in water has no strong, clear peak between 0.5 and 5 eV, but rises to 72 μm² per μm³ by 5 eV. The sphere's plasmon needs ε₁ near −3.5 and a small ε₂.", "From 4.09 eV to 5.48 eV, ε₁ is negative for one polarisation and positive for another, and that is the widest of several such stretches. But to count as hyperbolic it has to be larger in size than ε₂ in both, and no such range is 0.05 eV wide. Within that stretch it comes nearest at 4.36 eV, where ε is −1.5 + 4.0i across c and 0.97 + 4.9i along c."]}, "run_times": {"this_property": ["r²SCAN single point with independent-particle optics (10 atoms, 294 k-points, 147-point k-mesh for the optics, 169 bands, k·p interpolation between the k-points): 2.7 min on 4 vCPUs (Intel Xeon)."]}}